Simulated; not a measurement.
{"capacitor": "A film of wurtzite Al₀.₆₇Sc₀.₃₃N (0001), 8 cation planes thick, at the polar bulk's lattice, between VN(001) electrodes", "model": "It's a periodic stack at 0 K, which starts as one domain with abrupt, coherent interfaces, though the search may move their outermost anions. One slab of the electrode joins the film's top to the next image's bottom, which shorts the capacitor. The cell's area is 82.9 Å², each plane has 9 of the film's cations, and the electrodes are strained onto it. The alloy is one ordered arrangement, with the same composition in every layer, and its rarer cations in zigzag chains of neighbours across the film, so its gap can differ from a random alloy's. Unless a change is named, the film starts stoichiometric, in whole bilayers. Polarisation is counted from the flat, layered form's, so it points to the metal-polar face.", "method": "Plane-wave PAW DFT in VASP 6.6.1 at 520 eV, with 3 irreducible k-points, Gaussian smearing of 0.15 eV and no spin. For each face the learned potential PET-MAD proposed structures, from a basin-hopping search of the registry and the outermost atoms' places, at one orientation of the electrode. Where it found several low ones, they were ranked by three DFT steps each, in a film of 6 cation planes whose middle was held as in the bulk. The whole stack's atoms and its third cell vector were then relaxed in r²SCAN+rVV10, with PET-MAD proposing the steps. Every other method is a single point on that structure. A barrier is the distance from the Fermi level to the film's band edge, extrapolated to its outermost cations along the straight line of the electrostatic potential at its middle's atoms, whose slope is the field. In a polar (001) fluorite that line is fitted with a tail from each face, which falls to 31% a plane, so its field is the one that the middle would have without the faces' distortions. r²SCAN+rVV10's edges are those of a crystal that repeats the film's middle, on a Γ-centred mesh and without spin–orbit coupling. Each other method's edges are those, moved by its difference from r²SCAN+rVV10 in the bulk. r²SCAN+rVV10, PBEsol, LDA and RPBE, whose gaps are too small, are each self-consistent in the whole stack. The values with HSE06's edges keep r²SCAN+rVV10's potential and Fermi level in the stack. The polarisation is the Berry phase of the crystal that repeats the middle, and the displacement field adds the electrons' response to the film's field, by PBEsol's optical permittivity. A layer's offset is null where it lacks a fifth or more of the bulk's anions. A contact is a pair within 1.2 times the sum of its covalent radii, and isn't a bond where anions lie between two metals.", "known_errors": "These ideal interfaces miss our marks against measured ones, which are rough, oxidised and full of defects. Our 52 barriers with HSE06's edges are a mean of 0.6 eV (28%) off, counting three that we couldn't calculate as wholly wrong, and their changes between electrodes 0.47 eV (94%), with 71% of signs right. In GaN the Fermi level always came out too near the valence band, by up to 1.2 eV. In our own tests, HSE06 in the whole stack differed from its edges alone by a mean of 0.15 eV, and by up to 0.7 (25%). An electrode twice as thick moved two stacks' barriers by up to 0.07 eV (3%), and Quantum ESPRESSO matched VASP's PBEsol barriers to a mean of 0.01 eV (under 1%). The barriers' changes on switching also miss our mark. Eight are a mean of 0.7 eV (130%) from measured ones, which is worse than guessing no change. SrRuO₃'s screening length on BaTiO₃ is 2.1 and 3.4 times two measured ones. An electrode twice as thick moved two stacks' changes by 0.05 eV (14 and 10%). Faces of nearly the same energy can have very different barriers, and the search can miss a lower one. Between HfO₂, Hf₀.₅Zr₀.₅O₂ and ZrO₂ on one electrode, beyond the usual shift between those films, 30% of the barriers differed by over 0.25 eV (14% of their mean), and the worst by 2.5 eV, which can reverse the change on switching. So such a difference may come from the face that was found, and not from the film or electrode.", "the_film's_bulk": {"lattice": "stress-free", "atoms_in_its_cell": 12, "that_cell's_r²SCAN+rVV10_edges_A": [5.636, 5.657, 4.96], "angles_deg": [90.0, 90.0, 119.9], "gaps_eV": {"r²SCAN+rVV10": 3.28, "PBEsol": 2.8, "LDA": 2.75, "RPBE": 2.94, "TASK": 3.93, "HSE06": 4.2}, "the_polar_phase's_r²SCAN+rVV10_polarisation_across_the_film_uC_per_cm2": 106.3, "its_PBEsol_optical_permittivity": 5.7}, "the_electrodes": {"crystal": "rock-salt VN", "face": "VN(001)", "r²SCAN+rVV10_bulk_a_b_c_A": [4.097, 4.097, 4.097], "principal_strains_to_fit_the_film_percent": [1.6, -2.7], "atomic_planes": 5, "atoms_in_its_first_plane": {"N": 10, "V": 10}}, "on_switching": {"about": "The downward state is the upward one inverted. Each polarity has its own lowest interfaces, so these include any change in their bonding or registry, which a real electrode may not follow. The effective screening length is ε₀ times the barrier's change over the displacement field's, and is negative where that bonding outweighs the imperfect screening.", "either_electrode": {"electron_barrier_with_the_polarisation_pointing_away_less_towards_it_eV": {"the_methods_agree_in_sign": "yes", "PBEsol_on_a_finer_k-mesh": 0.68, "r²SCAN+rVV10_with_spin": 0.97}}}, "polarised_upwards": {"outcome": "It stays polar, with 94% of the bulk's polarisation across its middle.", "between_the_outermost_cation_planes_A": 17.22, "barriers_at_the_bottom_and_top_eV": {"HSE06's edges on r²SCAN+rVV10's line-up": {"for_electrons": [1.77, 0.96], "for_holes": [2.16, 2.97]}, "r²SCAN+rVV10": {"for_electrons": [1.43, 0.62], "for_holes": [1.58, 2.39]}, "PBEsol": {"for_electrons": [1.15, 0.49], "for_holes": [1.37, 2.04]}, "LDA": {"for_electrons": [1.14, 0.47], "for_holes": [1.34, 2.01]}, "RPBE": {"for_electrons": [1.27, 0.56], "for_holes": [1.41, 2.12]}, "PBEsol_on_a_finer_k-mesh": {"for_electrons": [1.15, 0.47], "for_holes": [1.38, 2.06]}, "r²SCAN+rVV10_with_spin": {"for_electrons": [1.62, 0.65], "for_holes": [1.39, 2.37]}}, "r²SCAN+rVV10_in_the_middle": {"upward_polarisation_of_its_structure_at_no_field_uC_per_cm2": 99.6, "upward_displacement_field_uC_per_cm2": 97.3, "strain_across_the_film_percent": -0.6}, "r²SCAN+rVV10_cation_planes_from_the_bottom": {"height_A": [0.0, 2.47, 4.93, 7.4, 9.86, 12.33, 14.77, 17.22], "cations'_offset_above_their_layer's_anions_A": [0.45, 0.47, 0.47, 0.47, 0.47, 0.46, 0.46, 0.47], "that_offset_in_the_bulk_A": [0.5, 0.5, 0.5, 0.5, 0.5, 0.5, 0.5, 0.5], "states_at_the_Fermi_level_per_eV_and_cation": [0.02, 0.0014, 0.00017, 3.9e-05, 0.00012, 0.00042, 0.0049, 0.027], "cations'_mean_Bader_charge_e": [2.22, 2.23, 2.23, 2.23, 2.23, 2.23, 2.23, 2.2]}, "r²SCAN+rVV10_interfaces": {"bottom": {"outermost_cations_to_the_electrode's_first_plane_A": 2.62, "that_plane's_buckling_A": 0.39, "outermost_non-metals'_heights_beyond_those_cations_A": {"N": [0.03, 0.31, 0.37, 0.49, 0.5, 0.54, 0.58, 0.59, 0.61]}, "contacts_from_the_film_to_the_electrode": [{"pair": "N–V", "per_nm2": 9.6, "shortest_and_mean_A": [1.92, 2.11]}, {"pair": "Sc–N", "per_nm2": 3.6, "shortest_and_mean_A": [2.34, 2.41]}, {"pair": "Sc–V", "per_nm2": 12.1, "shortest_and_mean_A": [2.9, 3.16]}, {"pair": "Al–V", "per_nm2": 14.5, "shortest_and_mean_A": [3.0, 3.13]}], "Bader_charge_of_the_electrode's_nearer_half_e_per_nm2": 1.97, "outermost_non-metals'_mean_Bader_charges_e": {"N": -2.01}, "search": "PET-MAD relaxed 192 structures, and DFT tried 3. In J/m² over the chosen one they had 0.01, 0.00, 0.04 in r²SCAN+rVV10, roughly, and -0.02, 0.00, 0.06 on PET-MAD."}, "top": {"outermost_cations_to_the_electrode's_first_plane_A": 2.33, "that_plane's_buckling_A": 0.69, "outermost_non-metals'_heights_beyond_those_cations_A": {"N": [-0.6, -0.53, -0.53, -0.48, -0.48, -0.44, -0.42, -0.4, -0.38]}, "contacts_from_the_film_to_the_electrode": [{"pair": "Al–N", "per_nm2": 4.8, "shortest_and_mean_A": [1.94, 1.98]}, {"pair": "Sc–N", "per_nm2": 4.8, "shortest_and_mean_A": [2.12, 2.35]}, {"pair": "Sc–V", "per_nm2": 13.3, "shortest_and_mean_A": [2.84, 3.24]}, {"pair": "Al–V", "per_nm2": 18.1, "shortest_and_mean_A": [2.89, 3.1]}], "Bader_charge_of_the_electrode's_nearer_half_e_per_nm2": -3.88, "outermost_non-metals'_mean_Bader_charges_e": {"N": -2.23}, "search": "PET-MAD relaxed 192 structures, and DFT tried 3. In J/m² over the chosen one they had 0.00, 0.00, 0.01 in r²SCAN+rVV10, roughly, and -0.01, 0.00, 0.03 on PET-MAD."}}, "r²SCAN+rVV10_structure": {"formula": "Sc24N122Al48V50", "cell_A": [[5.636, 0.0, 0.0], [-2.818, 14.715, 0.0], [1.341, 1.821, 30.417]], "only_these_atoms_are_printed": "those from 0.7 Å inside the outermost cations' planes to 3.7 Å outside", "atoms_x_y_z_A": "V 1.71 11.47 -2.82; V 1.72 8.79 -2.80; N -2.45 12.97 -2.79; N 0.27 13.02 -2.76; N 3.20 7.21 -2.75; N 3.15 10.12 -2.73; N 0.30 7.19 -2.70; V 1.78 14.25 -2.68; N 0.31 4.22 -2.66; V 1.79 6.00 -2.65; N 3.13 1.24 -2.58; V -1.03 14.69 -2.58; V -1.06 5.52 -2.53; V -1.03 8.49 -2.53; V -1.03 11.68 -2.52; V 4.50 2.46 -2.49; V 1.68 3.02 -2.48; N 3.12 4.29 -2.44; N 0.28 10.10 -2.44; N 0.30 1.18 -2.43; N -1.05 11.86 -0.61; N -1.04 8.34 -0.59; N 1.82 13.36 -0.58; N 1.84 6.80 -0.54; N 1.60 3.18 -0.50; N 4.42 2.30 -0.49; N -0.83 5.30 -0.37; N 1.98 0.18 -0.31; Sc -0.07 0.48 -0.12; Sc -0.01 10.09 -0.12; Sc 2.76 4.98 -0.10; N 2.04 10.08 -0.03; Al 0.05 6.89 0.02; Al 0.04 13.31 0.02; Al 2.82 11.84 0.06; Al 2.83 8.33 0.07; Al -0.09 3.61 0.09; Al 2.73 1.85 0.09; N 5.45 0.32 16.62; N 0.02 3.45 16.69; Al 1.85 13.36 16.69; N 2.88 11.84 16.69; N 2.86 2.01 16.75; N 0.02 13.26 16.75; N 2.65 5.10 16.78; N 2.88 8.23 16.80; N 0.07 7.03 16.82; N -0.17 10.17 16.84; Al 4.67 1.94 17.17; Al 1.81 3.48 17.23; Sc 1.79 0.29 17.30; Al -0.98 8.53 17.30; Sc 1.86 10.05 17.31; Al 1.85 6.70 17.32; Sc -0.98 5.23 17.34; Al -1.00 11.80 17.34; N 1.67 3.20 19.14; N -1.13 8.91 19.23; N -1.13 11.98 19.27; N 1.70 6.16 19.29; N 1.67 9.06 19.37; N 4.50 3.19 19.38; N 1.69 11.80 19.42; N 1.68 0.20 19.42; N 4.49 5.99 19.45; N 4.49 0.33 19.46; V 0.48 13.42 19.65; V 2.93 13.42 19.71; V 0.15 10.41 19.73; V 0.32 1.80 19.76; V 0.25 7.50 19.76; V 3.03 1.80 19.77; V 3.06 7.64 19.77; V 3.21 10.43 19.79; V 3.01 4.56 19.81; V 0.37 4.56 19.83"}}, "notes_on_the_results": {"doubts": ["In this stack, spin moves r²SCAN+rVV10's barriers by up to 0.189 eV (5.8% of its gap), and the voltage across the film from -0.809 to -0.973 V (by 20%)."]}, "run_times": ["r²SCAN+rVV10 relaxation of the film's bulk crystal in VASP (12 atoms): 1,844 s on 32 vCPUs (AMD EPYC).", "r²SCAN+rVV10, PBEsol, LDA, RPBE, TASK band edges of the film's bulk crystal in VASP (12 atoms): 82 s on 32 vCPUs (Intel Xeon).", "HSE06 band edges of the film's bulk crystal in VASP (12 atoms): 927 s on 32 vCPUs (AMD EPYC).", "r²SCAN+rVV10 Berry phases and PBEsol optical permittivity of the film's bulk crystal in VASP (12 atoms): 672 s on 32 vCPUs (AMD EPYC).", "r²SCAN+rVV10 relaxation of an electrode's bulk crystal in VASP (8 atoms): 736 s on 16 vCPUs (AMD EPYC).", "search for an interface's structure with the learned potential PET-MAD, 2 runs (172 atoms): 650 to 1,134 s each on 32 vCPUs (AMD EPYC, Intel Xeon).", "first relaxation of a capacitor with the learned potential PET-MAD, 6 runs (208 to 244 atoms): 32 to 45 s each on 8 vCPUs (AMD EPYC).", "r²SCAN+rVV10 relaxation of a capacitor in VASP, with steps from PET-MAD, 9 runs (208 to 244 atoms): 4,703 to 12,668 s each on 32 vCPUs (AMD EPYC, Intel Xeon).", "r²SCAN+rVV10 single point of a capacitor in VASP, with Bader charges by critic2 (244 atoms): 2,708 s on 32 vCPUs (Intel Xeon).", "PBEsol, LDA, RPBE single points of a capacitor in VASP (244 atoms): 4,237 s on 32 vCPUs (AMD EPYC).", "PBEsol single point of a capacitor in VASP (244 atoms): 3,533 s on 32 vCPUs (AMD EPYC).", "r²SCAN+rVV10 single point of a capacitor with spin in VASP (244 atoms): 10,489 s on 32 vCPUs (AMD EPYC).", "single points of a capacitor in VASP, with no result: 3,841 s on 32 vCPUs (AMD EPYC).", "r²SCAN+rVV10 band edges and Berry phase of a crystal that repeats the film's middle in VASP (12 atoms): 90 s on 32 vCPUs (AMD EPYC)."]}